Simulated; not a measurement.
{"formula": "Ba(OH)2·3H2O", "space_group": "Pnma", "property": "orbital make-up of the electronic states", "method": {"name": "r²SCAN+rVV10, with Löwdin's projections of the states", "program": "our DFT code", "known_error": "In our tests on 61 crystals, our DFT code and VASP agreed within 0.05 eV on a centre and 1 point on a share nine times in ten, but another choice of orbitals often changes a share by 10 to 60% of itself, and typically moves a centre by 0.1 eV, or by 0.3 for an early metal's d and 0.7 for a metal's p."}, "notes": ["Our DFT code projects the states on free atoms' orbitals, made orthogonal by Löwdin's method, and our own script averages over energy, so counts and shares are approximate.", "A shell's centre is the mean energy of the middle 80% of its filled states, over all its element's atoms, and its marks are the means around their 10% and 90% points. Its count includes its share of the bonds, so a formally empty shell has one too.", "What a shell has below the lowest energy that is counted, as in the 2s bands of N, O and F, is left out, so its count can be short.", "Energies are from the valence-band top, and states are counted down to −12 eV, or −17 for Ba 5p. A shell may have gaps between its marks, so its centre is a mean and needn't be a level. Weight in a distant band can pull a mark far out, and the centre too.", "The shares of the highest filled and the lowest empty state are means over any states that are degenerate with them. Those within 0.3 eV can differ, since a flatter band nearby can outweigh that state.", "The empty d shell of Ba is projected on for the shares, and not for the counts.", "The d shell of Ba is wide enough to take in part of the neighbours' states, so its weight in the filled states can be too high.", "These states are calculated without spin–orbit coupling, which would split Ba 5p.", "The remaining notes are on the crystal's structure and ground state.", "The gap in r²SCAN+rVV10 is typically 20 to 30% too narrow, by our tests."], "caution": "Some of these results are doubtful; see the notes after them.", "structure": {"cell": {"a": 7.527, "b": 11.192, "c": 5.876}, "sites": [["Ba", "4c", 0.0337, 0.25, 0.078], ["O", "4c", 0.3946, 0.25, 0.9733], ["O", "8d", 0.0586, 0.0784, 0.7561], ["O", "8d", 0.2273, 0.0971, 0.3673], ["H", "8d", 0.0391, 0.5225, 0.2592], ["H", "8d", 0.0482, 0.6801, 0.396], ["H", "8d", 0.1686, 0.0839, 0.5196], ["H", "8d", 0.1965, 0.525, 0.8348]], "relaxed_in": "r²SCAN+rVV10", "starting_structure": "a measured one from the Crystallography Open Database"}, "values": {"filled_shells": {"Ba 5p": {"electrons_per_atom": 5.9, "centre_eV": -9.86, "lower_mark_eV": -10.0, "upper_mark_eV": -8.7}, "O 2p": {"electrons_per_atom": 5.1, "centre_eV": -2.52, "lower_mark_eV": -6.7, "upper_mark_eV": -0.3}, "H 1s": {"electrons_per_atom": 0.4, "centre_eV": -5.76, "lower_mark_eV": -7.1, "upper_mark_eV": -3.3}}, "shares_within_0.3_eV_of_the_valence_band_top_percent": {"O 2p": 96, "Ba 5d": 1, "H 1s": 1, "the rest": 2}, "shares_within_0.3_eV_of_the_conduction_band_bottom_percent": {"H 1s": 21, "O 2p": 4, "Ba 5d": 1, "the rest": 73}, "shares_of_the_highest_filled_state_percent": {"O 2p": 98, "H 1s": 1, "the rest": 1}, "shares_of_the_lowest_empty_state_percent": {"H 1s": 20, "O 2p": 2, "Ba 5d": 1, "the rest": 77}}, "ground_state": {"method": "r²SCAN+rVV10", "program": "our DFT code", "energy_above_hull_meV_per_atom": 0, "magnetic_order": "none"}, "notes_on_the_results": {"notes": ["The highest energy at which Ba 5p holds most of the states is −9.74 eV, and the next band begins 2.45 eV above that.", "The rest of the states lies in shells that aren't named, such as most elements' outer s, or in no orbital, as between the atoms. At the conduction-band bottom it is so large that the named shells are a poor description. Most metals' empty p shells aren't projected on, so their neighbours' counts and shares take in part of that weight."]}, "run_times": {"this_property": ["Our DFT code, r²SCAN+rVV10 single point with density of states, 2 runs (56 atoms, 60 k-points, 400-point k-mesh for the density of states): 48 to 56 s each on 16 vCPUs (AMD EPYC).", "Of these, the runs added for the analysis of the shells (methods run: r²SCAN+rVV10) used 15 vCPU-minutes.", "Of these, the runs added for the analysis of the band edges (methods run: r²SCAN+rVV10) used 13 vCPU-minutes.", "A calculation may also rest on runs that weren't added for it."]}}